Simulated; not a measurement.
{"formula": "BiSnSbO6", "space_group": "P-31c", "property": "effective masses", "method": {"name": "r²SCAN without spin–orbit coupling or phonons, as the bare bands' conductivity masses, averaged over each edge's carriers at 300 K", "program": "The DFT code and BoltzTraP2 26.3.1", "known_error": "Without spin–orbit coupling, masses in compounds of Tl, Pb, Bi, Po or At can be far off, and in our tests on two lead chalcogenides were about four times the measured ones or more."}, "notes": ["A carrier's mass is the harmonic mean over directions.", "The distance to the next band is the least at one k-point, among the states within 0.1 eV of the edge.", "Spin–orbit coupling on its heavy atoms can change the masses markedly.", "Coordinates of k are in the reciprocal axes of the conventional cell.", "The remaining notes are on the crystal's structure and ground state.", "With spin–orbit coupling a gap in r²SCAN is usually too narrow, so it needn't be nearer the real one than the gap without."], "structure": {"cell": {"a": 5.359, "c": 9.925}, "sites": [["Bi", "2b", 0, 0, 0], ["Sn", "2c", "1/3", "2/3", 0.25], ["Sb", "2d", "2/3", "1/3", 0.25], ["O", "12i", 0.0104, 0.3699, 0.6395]], "relaxed_in": "r²SCAN", "starting_structure": "a calculated one from the Alexandria database"}, "values": {"electron_mass_mₑ": 0.47, "electron_masses_by_direction_mₑ": {"in the ab plane": 0.4, "along c": 0.75}, "electron_density_of_states_mass_mₑ": 0.48, "effective_density_of_conduction_states_at_300_K_per_cm3": 8.3e+18, "conduction_bottom_at": "Γ", "distance_to_the_next_conduction_band_eV": 0.89, "hole_mass_mₑ": 0.69, "hole_masses_by_direction_mₑ": {"in the ab plane": 0.79, "along c": 0.56}, "hole_density_of_states_mass_mₑ": 1.1, "effective_density_of_valence_states_at_300_K_per_cm3": 2.8e+19, "valence_top_at": "near k = (0.34, 0.33, 0.32)", "distance_to_the_next_valence_band_eV": 1.04}, "ground_state": {"method": "r²SCAN", "program": "dft", "energy_above_hull_meV_per_atom": 29, "magnetic_order": "none"}, "notes_on_the_results": {"notes": ["The remaining notes are on the crystal's structure and ground state.", "Without spin–orbit coupling, a wide gap in r²SCAN of an oxide of Bi is typically within about 10% of the measured edge of absorption."]}, "run_times": {"this_property": ["r²SCAN single point with band energies, 2 runs (18 atoms, 48 k-points): 9 s (bands at 1 k-point) and 16 s (bands at 40 k-points) on 4 vCPUs (AMD EPYC).", "r²SCAN single point with band energies, 4 runs (18 atoms, 48 k-points): from 12 s (bands at 118 k-points) to 19 s (bands at 320 k-points) on 16 vCPUs (AMD EPYC), summing to 66 s.", "BoltzTraP2, band interpolation and Boltzmann transport (18 atoms, 3 bands, 308 irreducible k-points): 5 s on 4 vCPUs (AMD EPYC).", "Together these used 20 vCPU-minutes."]}}